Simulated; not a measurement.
{"formula": "CsHICl", "space_group": "Pm", "property": "spin–orbit splittings at the band edges", "method": {"name": "r²SCAN with spin–orbit coupling", "program": "dft", "known_error": "In our tests on 11 semiconductors with no atom heavier than tellurium, r²SCAN's split-off energies were typically 5% under the measured ones (in Carrier and Wei, arXiv:cond-mat/0403409), while its gaps are usually too narrow, and its spin splittings have had only one test against measurement (Sakano et al., arXiv:1205.3005)."}, "notes": ["The bands, and so the gap, were made self-consistent with spin–orbit coupling, with no atom moved.", "Coordinates of k are in the reciprocal axes of the conventional cell.", "The remaining notes are on the crystal's structure and ground state.", "The gap of a halide in r²SCAN+rVV10 is typically 25 to 35% too narrow, by our tests.", "With spin–orbit coupling a gap in r²SCAN+rVV10 is usually too narrow, so it needn't be nearer the real one than the gap without."], "structure": {"cell": {"a": 5.959, "b": 4.872, "c": 5.432, "beta": 99.8}, "sites": [["Cs", "1a", 0, 0, 0], ["H", "1b", 0.227, 0.5, 0.6617], ["I", "1b", 0.5014, 0.5, 0.9782], ["Cl", "1b", 0.0204, 0.5, 0.4965]], "relaxed_in": "r²SCAN+rVV10", "starting_structure": "a calculated one from the Alexandria database"}, "values": {"r²SCAN_gap_without_the_coupling_eV": 4.52, "r²SCAN_gap_with_the_coupling_eV": 4.28, "valence_top_at": "Γ", "conduction_bottom_at": "Γ", "valence_spin_splitting_meV": 0, "valence_spin_splitting_coefficient_α_eV_Å": "under 0.05", "conduction_spin_splitting_meV": 0, "conduction_spin_splitting_coefficient_α_eV_Å": "under 0.05"}, "ground_state": {"method": "r²SCAN+rVV10", "program": "dft", "energy_above_hull_meV_per_atom": 49, "magnetic_order": "none"}, "notes_on_the_results": {"notes": ["Without the coupling, the valence edge at the zone-boundary point k = (0, 0, 0.5) has three levels within 978 meV. With it, the second pair of levels there lies 563 meV lower than the first, and the third 1.39 eV lower. The closest fit to one threefold level has a split-off energy of 831 meV. That doesn't count as a value, since levels so far apart may be unrelated, and fit by chance.", "Without the coupling, the conduction edge isn't a threefold level that lies clear of the other bands, so it gets no split-off energy.", "Spins at the valence edge: the band's two branches lie within 1 meV of each other. Near Γ they have no splitting that is linear in k, or one with a coefficient under 0.05 eV Å. The fit gives about 0.040, which is too small to be resolved here.", "Spins at the conduction edge: the band's two branches lie within 1 meV of each other. Near Γ they have no splitting that is linear in k, or one with a coefficient under 0.05 eV Å. The fit gives about 0.040, which is too small to be resolved here."]}, "run_times": {"this_property": ["r²SCAN single point, 2 runs (4 atoms): 5 s (60 k-points) and 9 s (240 k-points) on 4 vCPUs (Intel Xeon).", "r²SCAN single point with band energies, 2 runs (4 atoms, 60 k-points): 11 s (bands at 20 k-points) and 13 s (bands at 127 k-points) on 4 vCPUs (Intel Xeon).", "r²SCAN+SOC single point with band energies (4 atoms, 60 k-points, with a search for the band edges over many further k-points): 16 s on 16 vCPUs (Intel Xeon).", "Together these used 6.8 vCPU-minutes."]}}